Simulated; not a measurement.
{"material": "amorphous Tb₀.₈Sr₀.₂O₁.₄ on 4H-SiC", "family": "amorphous insulators on GaN and silicon carbide", "design": {"channel": "4H-SiC", "host": "Tb", "guest": "Sr", "share": 0.2, "nitrogen": 0}, "what": "one periodic stack of amorphous Tb₀.₈Sr₀.₂O₁.₄ and 4H-SiC(0001), with two interfaces", "formula": "Sr8Tb32C120H24O68Si120", "method": "Quenched from the melt with the learned potential PET-MAD, and partly relaxed in r²SCAN (our DFT code) with the channel's inner planes held. The barriers use this stack's line-up, HSE06 edges for the channel, and dielectric-dependent PBE0 edges for the vibrating glass. The channel is two mirrored halves, whose backs are capped with hydrogen and face each other across a gap.", "check_against_measurements": {"summary": "Barriers for holes were compared with 18 photoemission values from three groups, mostly of simple oxides on GaN. A change of insulator within one group's values was 0.63 eV off, against 1.03 eV for predicting no change, but among the metal oxides alone it was hardly better than predicting no change. Barriers for electrons failed the same check (1.6 eV off, no better than no change), and oxynitrides, the interface's own dipole and the other properties are unchecked.", "properties": {"barrier for holes": {"bar": "missed, with an error in a change of 0.63 eV, where 0.5 was allowed and predicting no change gives 1.03", "least_change_taken_as_resolved": "0.65 eV"}}, "failed": {"barrier for electrons": "an error in a change of 1.63 eV, against a bar of 0.50 and 1.60 for predicting no change"}}, "known_limit": "Against 12 measured cases on GaN and SiC, ten of this method's conduction edges were within about 0.8 eV, as often high as low. MgO's was about 3 eV too low, and that of an oxide of Al and Ti 1.5 eV too high. So a change in the barrier for electrons between insulators was no better than predicting none. Where our DFT code holds a lanthanide's 4f shell in the core, it uses pslibrary's PAW files with an added f projector. That projector was set by agreement with VASP, so a repeat in VASP isn't wholly independent.", "caveats": ["The learned potential treated Tb as Y. DFT has Tb with its 4f shell in the core, so the edges leave out any 4f levels.", "By our own rule, a cell is partly crystallised if its cations' strongest Bragg peak is over half a perfect crystal's. Glassy ones have 0.15 to 0.4 of it, and some lie between.", "The hybrid's gaps of these glasses can miss those of real films by about 2 eV either way. Silica's is 9.9 eV against a measured 8.9 (Afanas'ev and Stesmans, 2000), and MgO's barriers on GaN are 2.3 eV for holes and 0.1 for electrons, against a measured 1.2 and 2.8 (Supardan and colleagues, 2019)."], "quench_ps": 13.8, "partly_crystallised": false, "strongest_bragg_peak_of_the_cations": 0.376, "barriers_ev": {"electrons": 0.585, "holes": 1.451}, "r2scan_gap_at_one_k_point_ev": 1.894, "largest_force_left_ev_angstrom": 0.097, "structure_from_learned_potential": {"lattice_angstrom": [[9.228, 5.328, 0.0], [-9.228, 5.328, 0.0], [0.0, 0.0, 48.178]], "sites_fractional": [["Si", 0.9995, 0.5106, 0.5686], ["Si", 0.1712, 0.8412, 0.5693], ["Si", 0.0005, 0.0044, 0.5657], ["Si", 0.165, 0.341, 0.5684], ["Si", 0.3304, 0.6685, 0.5695], ["Si", 0.3308, 0.1722, 0.569], ["Si", 0.5007, 0.5034, 0.569], ["Si", 0.6664, 0.8381, 0.5712], ["Si", 0.5018, 0.0066, 0.5696], ["Si", 0.6663, 0.3379, 0.5695], ["Si", 0.8313, 0.6696, 0.57], ["Si", 0.8363, 0.1762, 0.5702], ["C", 0.1679, 0.6734, 0.5555], ["C", 0.3353, 0.0068, 0.5558], ["C", 0.1654, 0.1726, 0.5552], ["C", 0.3342, 0.504, 0.5556], ["C", 0.5, 0.8371, 0.5569], ["C", 0.4993, 0.3363, 0.5557], ["C", 0.6671, 0.6724, 0.5566], ["C", 0.8321, 0.0053, 0.5568], ["C", 0.6688, 0.1717, 0.5563], ["C", 0.8311, 0.5048, 0.5556], ["C", 0.0001, 0.8357, 0.5562], ["C", 0.9991, 0.3408, 0.5558], ["Si", 0.1672, 0.6679, 0.5166], ["Si", 0.3341, 0.0011, 0.5168], ["Si", 0.1666, 0.1677, 0.5161], ["Si", 0.3337, 0.5009, 0.5167], ["Si", 0.4999, 0.8337, 0.5173], ["Si", 0.5, 0.3337, 0.5168], ["Si", 0.6665, 0.6676, 0.5171], ["Si", 0.8326, 0.0007, 0.5168], ["Si", 0.6671, 0.1676, 0.517], ["Si", 0.8326, 0.5006, 0.5167], ["Si", 0.9998, 0.8331, 0.5166], ["Si", 0.9994, 0.3347, 0.5167], ["C", 0.1667, 0.5, 0.5036], ["C", 0.3333, 0.8333, 0.5036], ["C", 0.1667, 1.0, 0.5036], ["C", 0.3333, 0.3333, 0.5036], ["C", 0.5, 0.6667, 0.5036], ["C", 0.5, 0.1667, 0.5036], ["C", 0.6667, 0.5, 0.5036], ["C", 0.8333, 0.8333, 0.5036], ["C", 0.6667, 1.0, 0.5036], ["C", 0.8333, 0.3333, 0.5036], ["C", 0.0, 0.6667, 0.5036], ["C", 0.0, 0.1667, 0.5036], ["Si", 0.1667, 0.5, 0.4643], ["Si", 0.3333, 0.8333, 0.4643], ["Si", 0.1667, 1.0, 0.4643], ["Si", 0.3333, 0.3333, 0.4643], ["Si", 0.5, 0.6667, 0.4643], ["Si", 0.5, 0.1667, 0.4643], ["Si", 0.6667, 0.5, 0.4643], ["Si", 0.8333, 0.8333, 0.4643], ["Si", 0.6667, 1.0, 0.4643], ["Si", 0.8333, 0.3333, 0.4643], ["Si", 0.0, 0.6667, 0.4643], ["Si", 0.0, 0.1667, 0.4643], ["C", 0.1667, 0.6667, 0.4512], ["C", 0.3333, 0.0, 0.4512], ["C", 0.1667, 0.1667, 0.4512], ["C", 0.3333, 0.5, 0.4512], ["C", 0.5, 0.8333, 0.4512], ["C", 0.5, 0.3333, 0.4512], ["C", 0.6667, 0.6667, 0.4512], ["C", 0.8333, 0.0, 0.4512], ["C", 0.6667, 0.1667, 0.4512], ["C", 0.8333, 0.5, 0.4512], ["C", 0.0, 0.8333, 0.4512], ["C", 0.0, 0.3333, 0.4512], ["Si", 0.1667, 0.6667, 0.412], ["Si", 0.3333, 0.0, 0.412], ["Si", 0.1667, 0.1667, 0.412], ["Si", 0.3333, 0.5, 0.412], ["Si", 0.5, 0.8333, 0.412], ["Si", 0.5, 0.3333, 0.412], ["Si", 0.6667, 0.6667, 0.412], ["Si", 0.8333, 0.0, 0.412], ["Si", 0.6667, 0.1667, 0.412], ["Si", 0.8333, 0.5, 0.412], ["Si", 0.0, 0.8333, 0.412], ["Si", 0.0, 0.3333, 0.412], ["C", 1.0, 0.5, 0.3991], ["C", 0.1667, 0.8333, 0.3991], ["C", 0.0, 0.0, 0.3991], ["C", 0.1667, 0.3333, 0.3991], ["C", 0.3333, 0.6667, 0.3991], ["C", 0.3333, 0.1667, 0.3991], ["C", 0.5, 0.5, 0.3991], ["C", 0.6667, 0.8333, 0.3991], ["C", 0.5, 1.0, 0.3991], ["C", 0.6667, 0.3333, 0.3991], ["C", 0.8333, 0.6667, 0.3991], ["C", 0.8333, 0.1667, 0.3991], ["Si", 1.0, 0.5, 0.3598], ["Si", 0.1667, 0.8333, 0.3598], ["Si", 0.0, 0.0, 0.3598], ["Si", 0.1667, 0.3333, 0.3598], ["Si", 0.3333, 0.6667, 0.3598], ["Si", 0.3333, 0.1667, 0.3598], ["Si", 0.5, 0.5, 0.3598], ["Si", 0.6667, 0.8333, 0.3598], ["Si", 0.5, 1.0, 0.3598], ["Si", 0.6667, 0.3333, 0.3598], ["Si", 0.8333, 0.6667, 0.3598], ["Si", 0.8333, 0.1667, 0.3598], ["C", 0.1667, 0.6667, 0.3467], ["C", 0.3333, 0.0, 0.3467], ["C", 0.1667, 0.1667, 0.3467], ["C", 0.3333, 0.5, 0.3467], ["C", 0.5, 0.8333, 0.3467], ["C", 0.5, 0.3333, 0.3467], ["C", 0.6667, 0.6667, 0.3467], ["C", 0.8333, 0.0, 0.3467], ["C", 0.6667, 0.1667, 0.3467], ["C", 0.8333, 0.5, 0.3467], ["C", 0.0, 0.8333, 0.3467], ["C", 0.0, 0.3333, 0.3467], ["H", 0.1667, 0.6667, 0.3245], ["H", 0.3333, 0.0, 0.3245], ["H", 0.1667, 0.1667, 0.3245], ["H", 0.3333, 0.5, 0.3245], ["H", 0.5, 0.8333, 0.3245], ["H", 0.5, 0.3333, 0.3245], ["H", 0.6667, 0.6667, 0.3245], ["H", 0.8333, 0.0, 0.3245], ["H", 0.6667, 0.1667, 0.3245], ["H", 0.8333, 0.5, 0.3245], ["H", 0.0, 0.8333, 0.3245], ["H", 0.0, 0.3333, 0.3245], ["Si", 0.0032, 0.5068, 0.999], ["Si", 0.1726, 0.8364, 0.9991], ["Si", 0.0067, 0.0043, 0.0], ["Si", 0.168, 0.3338, 0.0088], ["Si", 0.3273, 0.6595, 0.0002], ["Si", 0.3405, 0.1684, 1.0], ["Si", 0.5031, 0.5009, 0.9987], ["Si", 0.6738, 0.8352, 0.9986], ["Si", 0.5012, 0.0001, 0.9996], ["Si", 0.6706, 0.3348, 0.9978], ["Si", 0.837, 0.6691, 0.9987], ["Si", 0.8343, 0.163, 0.9998], ["C", 0.1676, 0.6679, 0.0135], ["C", 0.337, 0.0017, 0.0133], ["C", 0.1725, 0.1685, 0.0139], ["C", 0.3365, 0.4996, 0.014], ["C", 0.5011, 0.8306, 0.0114], ["C", 0.5053, 0.3359, 0.0125], ["C", 0.6689, 0.6677, 0.0121], ["C", 0.8371, 0.9999, 0.0132], ["C", 0.6691, 0.1673, 0.0123], ["C", 0.8348, 0.5009, 0.0123], ["C", 0.0041, 0.836, 0.0124], ["C", 0.0002, 0.3352, 0.0126], ["Si", 0.1665, 0.6674, 0.0522], ["Si", 0.3342, 0.0002, 0.0522], ["Si", 0.1678, 0.166, 0.0534], ["Si", 0.3349, 0.5008, 0.0533], ["Si", 0.5003, 0.8332, 0.0515], ["Si", 0.5019, 0.3341, 0.0517], ["Si", 0.6674, 0.6669, 0.0516], ["Si", 0.8331, 0.999, 0.0522], ["Si", 0.6666, 0.1668, 0.0517], ["Si", 0.8332, 0.5004, 0.0516], ["Si", 0.0002, 0.8332, 0.0517], ["Si", 0.9989, 0.3339, 0.0529], ["C", 0.1667, 0.5, 0.0652], ["C", 0.3333, 0.8333, 0.0652], ["C", 0.1667, 1.0, 0.0652], ["C", 0.3333, 0.3333, 0.0652], ["C", 0.5, 0.6667, 0.0652], ["C", 0.5, 0.1667, 0.0652], ["C", 0.6667, 0.5, 0.0652], ["C", 0.8333, 0.8333, 0.0652], ["C", 0.6667, 1.0, 0.0652], ["C", 0.8333, 0.3333, 0.0652], ["C", 0.0, 0.6667, 0.0652], ["C", 0.0, 0.1667, 0.0652], ["Si", 0.1667, 0.5, 0.1045], ["Si", 0.3333, 0.8333, 0.1045], ["Si", 0.1667, 1.0, 0.1045], ["Si", 0.3333, 0.3333, 0.1045], ["Si", 0.5, 0.6667, 0.1045], ["Si", 0.5, 0.1667, 0.1045], ["Si", 0.6667, 0.5, 0.1045], ["Si", 0.8333, 0.8333, 0.1045], ["Si", 0.6667, 1.0, 0.1045], ["Si", 0.8333, 0.3333, 0.1045], ["Si", 0.0, 0.6667, 0.1045], ["Si", 0.0, 0.1667, 0.1045], ["C", 0.1667, 0.6667, 0.1176], ["C", 0.3333, 0.0, 0.1176], ["C", 0.1667, 0.1667, 0.1176], ["C", 0.3333, 0.5, 0.1176], ["C", 0.5, 0.8333, 0.1176], ["C", 0.5, 0.3333, 0.1176], ["C", 0.6667, 0.6667, 0.1176], ["C", 0.8333, 0.0, 0.1176], ["C", 0.6667, 0.1667, 0.1176], ["C", 0.8333, 0.5, 0.1176], ["C", 0.0, 0.8333, 0.1176], ["C", 0.0, 0.3333, 0.1176], ["Si", 0.1667, 0.6667, 0.1568], ["Si", 0.3333, 0.0, 0.1568], ["Si", 0.1667, 0.1667, 0.1568], ["Si", 0.3333, 0.5, 0.1568], ["Si", 0.5, 0.8333, 0.1568], ["Si", 0.5, 0.3333, 0.1568], ["Si", 0.6667, 0.6667, 0.1568], ["Si", 0.8333, 0.0, 0.1568], ["Si", 0.6667, 0.1667, 0.1568], ["Si", 0.8333, 0.5, 0.1568], ["Si", 0.0, 0.8333, 0.1568], ["Si", 0.0, 0.3333, 0.1568], ["C", 1.0, 0.5, 0.1697], ["C", 0.1667, 0.8333, 0.1697], ["C", 0.0, 0.0, 0.1697], ["C", 0.1667, 0.3333, 0.1697], ["C", 0.3333, 0.6667, 0.1697], ["C", 0.3333, 0.1667, 0.1697], ["C", 0.5, 0.5, 0.1697], ["C", 0.6667, 0.8333, 0.1697], ["C", 0.5, 1.0, 0.1697], ["C", 0.6667, 0.3333, 0.1697], ["C", 0.8333, 0.6667, 0.1697], ["C", 0.8333, 0.1667, 0.1697], ["Si", 1.0, 0.5, 0.209], ["Si", 0.1667, 0.8333, 0.209], ["Si", 0.0, 0.0, 0.209], ["Si", 0.1667, 0.3333, 0.209], ["Si", 0.3333, 0.6667, 0.209], ["Si", 0.3333, 0.1667, 0.209], ["Si", 0.5, 0.5, 0.209], ["Si", 0.6667, 0.8333, 0.209], ["Si", 0.5, 1.0, 0.209], ["Si", 0.6667, 0.3333, 0.209], ["Si", 0.8333, 0.6667, 0.209], ["Si", 0.8333, 0.1667, 0.209], ["C", 0.1667, 0.6667, 0.2221], ["C", 0.3333, 0.0, 0.2221], ["C", 0.1667, 0.1667, 0.2221], ["C", 0.3333, 0.5, 0.2221], ["C", 0.5, 0.8333, 0.2221], ["C", 0.5, 0.3333, 0.2221], ["C", 0.6667, 0.6667, 0.2221], ["C", 0.8333, 0.0, 0.2221], ["C", 0.6667, 0.1667, 0.2221], ["C", 0.8333, 0.5, 0.2221], ["C", 0.0, 0.8333, 0.2221], ["C", 0.0, 0.3333, 0.2221], ["H", 0.1667, 0.6667, 0.2443], ["H", 0.3333, 0.0, 0.2443], ["H", 0.1667, 0.1667, 0.2443], ["H", 0.3333, 0.5, 0.2443], ["H", 0.5, 0.8333, 0.2443], ["H", 0.5, 0.3333, 0.2443], ["H", 0.6667, 0.6667, 0.2443], ["H", 0.8333, 0.0, 0.2443], ["H", 0.6667, 0.1667, 0.2443], ["H", 0.8333, 0.5, 0.2443], ["H", 0.0, 0.8333, 0.2443], ["H", 0.0, 0.3333, 0.2443], ["Tb", 0.9229, 0.7052, 0.762], ["O", 0.3118, 0.6302, 0.9671], ["O", 0.0337, 0.5113, 0.7113], ["Tb", 0.8139, 0.8058, 0.7049], ["O", 0.12, 0.5198, 0.7877], ["O", 0.6702, 0.8473, 0.6051], ["O", 0.7619, 0.4747, 0.7638], ["O", 0.1817, 0.8356, 0.9659], ["O", 0.6675, 0.3401, 0.6032], ["O", 0.4399, 0.2222, 0.8236], ["Tb", 0.7426, 0.1846, 0.8705], ["Tb", 0.0139, 0.7213, 0.635], ["O", 0.7707, 0.0853, 0.6638], ["O", 0.4208, 0.5653, 0.7529], ["Tb", 0.2085, 0.0785, 0.8154], ["O", 0.1208, 0.7448, 0.8935], ["Sr", 0.968, 0.2564, 0.6965], ["Tb", 0.6882, 0.1838, 0.6347], ["O", 0.5043, 0.0145, 0.6034], ["O", 0.9722, 0.7305, 0.718], ["O", 0.159, 0.6562, 0.6564], ["O", 0.6318, 0.5317, 0.7095], ["Tb", 0.9736, 0.5473, 0.8666], ["O", 0.8433, 0.1608, 0.9664], ["Tb", 0.3357, 0.0311, 0.6335], ["Tb", 0.1772, 0.7187, 0.8112], ["O", 0.5354, 0.0276, 0.8548], ["O", 0.1323, 0.8699, 0.7826], ["O", 0.6807, 0.1578, 0.9138], ["Tb", 0.4783, 0.8016, 0.9451], ["O", 0.4549, 0.5772, 0.654], ["O", 0.8767, 0.5054, 0.9117], ["Tb", 0.4543, 0.5651, 0.6998], ["O", 0.3441, 0.0259, 0.8989], ["O", 0.4073, 0.8605, 0.7904], ["Tb", 0.5811, 0.018, 0.6976], ["O", 0.5948, 0.8052, 0.7073], ["O", 0.0203, 0.2431, 0.9169], ["Tb", 0.7354, 0.248, 0.7545], ["O", 0.247, 0.38, 0.7122], ["Sr", 0.7033, 0.4283, 0.8137], ["O", 0.1149, 0.2794, 0.6544], ["Tb", 0.8181, 0.4886, 0.6969], ["O", 0.3485, 0.9872, 0.7067], ["Tb", 0.449, 0.216, 0.8696], ["Tb", 0.3464, 0.8267, 0.8753], ["Tb", 0.9876, 0.3047, 0.8046], ["O", 0.8234, 0.6666, 0.6641], ["O", 0.9423, 0.6158, 0.8266], ["Tb", 0.8869, 0.0139, 0.936], ["O", 0.9498, 0.8745, 0.9131], ["O", 0.671, 0.3296, 0.9634], ["Sr", 0.9265, 0.0425, 0.6338], ["O", 0.0029, 0.5103, 0.9654], ["O", 0.8396, 0.6712, 0.9651], ["Tb", 0.3235, 0.3546, 0.632], ["O", 0.313, 0.1746, 0.6024], ["O", 0.6856, 0.8466, 0.964], ["O", 0.0029, 0.532, 0.6019], ["O", 0.4777, 0.9615, 0.6554], ["Tb", 0.176, 0.7506, 0.6984], ["Sr", 0.478, 0.3725, 0.7504], ["Tb", 0.4821, 0.7787, 0.633], ["O", 0.4554, 0.7559, 0.9033], ["Tb", 0.0191, 0.7117, 0.9357], ["O", 0.9608, 0.2565, 0.7553], ["O", 0.509, 0.1796, 0.7716], ["O", 0.2095, 0.1624, 0.861], ["O", 0.7546, 0.2223, 0.8035], ["O", 0.8391, 0.4103, 0.6528], ["Sr", 0.2647, 0.3167, 0.9433], ["O", 0.3417, 0.1711, 0.9665], ["Sr", 0.1737, 0.364, 0.8739], ["O", 0.1607, 0.346, 0.6018], ["Sr", 0.2266, 0.135, 0.6953], ["O", 0.0598, 0.1469, 0.8008], ["O", 0.8443, 0.1835, 0.6044], ["Tb", 0.8713, 0.3302, 0.9364], ["O", 0.5055, 0.4987, 0.6027], ["Tb", 0.4837, 0.15, 0.9353], ["O", 0.6945, 0.3511, 0.8625], ["O", 0.1764, 0.8557, 0.6028], ["Sr", 0.6616, 0.5351, 0.9292], ["Tb", 0.519, 0.795, 0.755], ["O", 0.4965, 0.9964, 0.9655], ["O", 0.3217, 0.6591, 0.6031], ["Tb", 0.0133, 0.0748, 0.7546], ["Tb", 0.0689, 0.4463, 0.6349], ["O", 0.4901, 0.4998, 0.9654], ["O", 0.9715, 0.0337, 0.7087], ["O", 0.2072, 0.6232, 0.852], ["O", 0.237, 0.1257, 0.7478], ["Tb", 0.6641, 0.4985, 0.6342], ["O", 0.9617, 0.3261, 0.853], ["O", 0.8312, 0.6686, 0.6039], ["O", 0.0301, 0.0353, 0.967], ["O", 0.2219, 0.9141, 0.8418], ["Tb", 0.5245, 0.0694, 0.8103], ["Tb", 0.1235, 0.9462, 0.882], ["O", 0.4611, 0.2727, 0.651], ["O", 0.593, 0.0174, 0.7437], ["O", 0.1338, 0.9332, 0.6569], ["O", 0.8252, 0.8362, 0.7537], ["Tb", 0.18, 0.4959, 0.7443], ["Tb", 0.3382, 0.9808, 0.752], ["O", 0.3026, 0.739, 0.7345], ["O", 0.7211, 0.258, 0.7088], ["O", 0.4508, 0.3231, 0.9104]]}, "structure_after_r2scan": {"lattice_angstrom": [[9.228, 5.328, 0.0], [-9.228, 5.328, 0.0], [0.0, 0.0, 48.178]], "sites_fractional": [["Si", 0.9977, 0.5058, 0.5689], ["Si", 0.1688, 0.8346, 0.5688], ["Si", 0.9997, 0.0005, 0.5607], ["Si", 0.1632, 0.3387, 0.5684], ["Si", 0.3305, 0.6658, 0.5694], ["Si", 0.3291, 0.1659, 0.5686], ["Si", 0.4966, 0.4968, 0.5696], ["Si", 0.6628, 0.8314, 0.5707], ["Si", 0.4988, 0.0011, 0.569], ["Si", 0.6641, 0.3306, 0.5697], ["Si", 0.826, 0.6623, 0.5703], ["Si", 0.8351, 0.1722, 0.5705], ["C", 0.166, 0.6683, 0.5555], ["C", 0.3322, 0.0013, 0.5555], ["C", 0.1645, 0.1699, 0.555], ["C", 0.3325, 0.5002, 0.5557], ["C", 0.4991, 0.8337, 0.5564], ["C", 0.4976, 0.3314, 0.556], ["C", 0.6636, 0.6665, 0.5567], ["C", 0.8313, 0.0009, 0.5572], ["C", 0.6675, 0.1664, 0.5562], ["C", 0.8291, 0.5, 0.5559], ["C", 0.9971, 0.8309, 0.5564], ["C", 0.997, 0.3367, 0.5559], ["Si", 0.1672, 0.667, 0.5168], ["Si", 0.3339, 0.0002, 0.5167], ["Si", 0.1672, 0.1681, 0.5156], ["Si", 0.3334, 0.5005, 0.5169], ["Si", 0.4995, 0.8327, 0.5172], ["Si", 0.5001, 0.3328, 0.517], ["Si", 0.6653, 0.6658, 0.5173], ["Si", 0.832, 0.0002, 0.5162], ["Si", 0.6673, 0.1672, 0.5171], ["Si", 0.8318, 0.4995, 0.517], ["Si", 0.9993, 0.8317, 0.5161], ["Si", 0.999, 0.3345, 0.5169], ["C", 0.1667, 0.5, 0.5036], ["C", 0.3333, 0.8333, 0.5036], ["C", 0.1667, 1.0, 0.5036], ["C", 0.3333, 0.3333, 0.5036], ["C", 0.5, 0.6667, 0.5036], ["C", 0.5, 0.1667, 0.5036], ["C", 0.6667, 0.5, 0.5036], ["C", 0.8333, 0.8333, 0.5036], ["C", 0.6667, 1.0, 0.5036], ["C", 0.8333, 0.3333, 0.5036], ["C", 0.0, 0.6667, 0.5036], ["C", 0.0, 0.1667, 0.5036], ["Si", 0.1667, 0.5, 0.4643], ["Si", 0.3333, 0.8333, 0.4643], ["Si", 0.1667, 1.0, 0.4643], ["Si", 0.3333, 0.3333, 0.4643], ["Si", 0.5, 0.6667, 0.4643], ["Si", 0.5, 0.1667, 0.4643], ["Si", 0.6667, 0.5, 0.4643], ["Si", 0.8333, 0.8333, 0.4643], ["Si", 0.6667, 1.0, 0.4643], ["Si", 0.8333, 0.3333, 0.4643], ["Si", 0.0, 0.6667, 0.4643], ["Si", 0.0, 0.1667, 0.4643], ["C", 0.1667, 0.6667, 0.4512], ["C", 0.3333, 0.0, 0.4512], ["C", 0.1667, 0.1667, 0.4512], ["C", 0.3333, 0.5, 0.4512], ["C", 0.5, 0.8333, 0.4512], ["C", 0.5, 0.3333, 0.4512], ["C", 0.6667, 0.6667, 0.4512], ["C", 0.8333, 0.0, 0.4512], ["C", 0.6667, 0.1667, 0.4512], ["C", 0.8333, 0.5, 0.4512], ["C", 0.0, 0.8333, 0.4512], ["C", 0.0, 0.3333, 0.4512], ["Si", 0.1667, 0.6667, 0.412], ["Si", 0.3333, 0.0, 0.412], ["Si", 0.1667, 0.1667, 0.412], ["Si", 0.3333, 0.5, 0.412], ["Si", 0.5, 0.8333, 0.412], ["Si", 0.5, 0.3333, 0.412], ["Si", 0.6667, 0.6667, 0.412], ["Si", 0.8333, 0.0, 0.412], ["Si", 0.6667, 0.1667, 0.412], ["Si", 0.8333, 0.5, 0.412], ["Si", 0.0, 0.8333, 0.412], ["Si", 0.0, 0.3333, 0.412], ["C", 1.0, 0.5, 0.3991], ["C", 0.1667, 0.8333, 0.3991], ["C", 0.0, 0.0, 0.3991], ["C", 0.1667, 0.3333, 0.3991], ["C", 0.3333, 0.6667, 0.3991], ["C", 0.3333, 0.1667, 0.3991], ["C", 0.5, 0.5, 0.3991], ["C", 0.6667, 0.8333, 0.3991], ["C", 0.5, 1.0, 0.3991], ["C", 0.6667, 0.3333, 0.3991], ["C", 0.8333, 0.6667, 0.3991], ["C", 0.8333, 0.1667, 0.3991], ["Si", 1.0, 0.5, 0.3598], ["Si", 0.1667, 0.8333, 0.3598], ["Si", 0.0, 0.0, 0.3598], ["Si", 0.1667, 0.3333, 0.3598], ["Si", 0.3333, 0.6667, 0.3598], ["Si", 0.3333, 0.1667, 0.3598], ["Si", 0.5, 0.5, 0.3598], ["Si", 0.6667, 0.8333, 0.3598], ["Si", 0.5, 1.0, 0.3598], ["Si", 0.6667, 0.3333, 0.3598], ["Si", 0.8333, 0.6667, 0.3598], ["Si", 0.8333, 0.1667, 0.3598], ["C", 0.1667, 0.6667, 0.3467], ["C", 0.3333, 0.0, 0.3467], ["C", 0.1667, 0.1667, 0.3467], ["C", 0.3333, 0.5, 0.3467], ["C", 0.5, 0.8333, 0.3467], ["C", 0.5, 0.3333, 0.3467], ["C", 0.6667, 0.6667, 0.3467], ["C", 0.8333, 0.0, 0.3467], ["C", 0.6667, 0.1667, 0.3467], ["C", 0.8333, 0.5, 0.3467], ["C", 0.0, 0.8333, 0.3467], ["C", 0.0, 0.3333, 0.3467], ["H", 0.1667, 0.6667, 0.3245], ["H", 0.3333, 0.0, 0.3245], ["H", 0.1667, 0.1667, 0.3245], ["H", 0.3333, 0.5, 0.3245], ["H", 0.5, 0.8333, 0.3245], ["H", 0.5, 0.3333, 0.3245], ["H", 0.6667, 0.6667, 0.3245], ["H", 0.8333, 0.0, 0.3245], ["H", 0.6667, 0.1667, 0.3245], ["H", 0.8333, 0.5, 0.3245], ["H", 0.0, 0.8333, 0.3245], ["H", 0.0, 0.3333, 0.3245], ["Si", 0.0019, 0.5047, 0.9989], ["Si", 0.1714, 0.8346, 0.9987], ["Si", 0.0053, 0.0024, 0.0], ["Si", 0.1665, 0.3328, 0.0094], ["Si", 0.326, 0.658, 0.0003], ["Si", 0.3388, 0.167, 0.0001], ["Si", 0.5017, 0.4987, 0.9988], ["Si", 0.6728, 0.8334, 0.9989], ["Si", 0.4997, 0.9981, 0.9999], ["Si", 0.668, 0.3316, 0.9978], ["Si", 0.8356, 0.6672, 0.9983], ["Si", 0.8333, 0.1608, 0.0003], ["C", 0.1665, 0.6665, 0.0133], ["C", 0.3352, 0.0001, 0.0133], ["C", 0.1709, 0.1674, 0.0139], ["C", 0.3353, 0.4982, 0.0141], ["C", 0.5003, 0.8291, 0.0116], ["C", 0.5038, 0.3341, 0.0125], ["C", 0.6681, 0.6659, 0.012], ["C", 0.8363, 0.998, 0.0134], ["C", 0.668, 0.1654, 0.0124], ["C", 0.8333, 0.499, 0.012], ["C", 0.0029, 0.8341, 0.0121], ["C", 0.999, 0.3339, 0.0129], ["Si", 0.1662, 0.6673, 0.052], ["Si", 0.3339, 0.9999, 0.052], ["Si", 0.1676, 0.166, 0.0534], ["Si", 0.3346, 0.5004, 0.0534], ["Si", 0.5, 0.8327, 0.0515], ["Si", 0.5019, 0.3337, 0.0517], ["Si", 0.6673, 0.6664, 0.0515], ["Si", 0.8329, 0.9984, 0.0522], ["Si", 0.6663, 0.1664, 0.0517], ["Si", 0.8329, 0.5001, 0.0514], ["Si", 0.9999, 0.8328, 0.0515], ["Si", 0.9988, 0.3338, 0.053], ["C", 0.1667, 0.5, 0.0652], ["C", 0.3333, 0.8333, 0.0652], ["C", 0.1667, 1.0, 0.0652], ["C", 0.3333, 0.3333, 0.0652], ["C", 0.5, 0.6667, 0.0652], ["C", 0.5, 0.1667, 0.0652], ["C", 0.6667, 0.5, 0.0652], ["C", 0.8333, 0.8333, 0.0652], ["C", 0.6667, 1.0, 0.0652], ["C", 0.8333, 0.3333, 0.0652], ["C", 0.0, 0.6667, 0.0652], ["C", 0.0, 0.1667, 0.0652], ["Si", 0.1667, 0.5, 0.1045], ["Si", 0.3333, 0.8333, 0.1045], ["Si", 0.1667, 1.0, 0.1045], ["Si", 0.3333, 0.3333, 0.1045], ["Si", 0.5, 0.6667, 0.1045], ["Si", 0.5, 0.1667, 0.1045], ["Si", 0.6667, 0.5, 0.1045], ["Si", 0.8333, 0.8333, 0.1045], ["Si", 0.6667, 1.0, 0.1045], ["Si", 0.8333, 0.3333, 0.1045], ["Si", 0.0, 0.6667, 0.1045], ["Si", 0.0, 0.1667, 0.1045], ["C", 0.1667, 0.6667, 0.1176], ["C", 0.3333, 0.0, 0.1176], ["C", 0.1667, 0.1667, 0.1176], ["C", 0.3333, 0.5, 0.1176], ["C", 0.5, 0.8333, 0.1176], ["C", 0.5, 0.3333, 0.1176], ["C", 0.6667, 0.6667, 0.1176], ["C", 0.8333, 0.0, 0.1176], ["C", 0.6667, 0.1667, 0.1176], ["C", 0.8333, 0.5, 0.1176], ["C", 0.0, 0.8333, 0.1176], ["C", 0.0, 0.3333, 0.1176], ["Si", 0.1667, 0.6667, 0.1568], ["Si", 0.3333, 0.0, 0.1568], ["Si", 0.1667, 0.1667, 0.1568], ["Si", 0.3333, 0.5, 0.1568], ["Si", 0.5, 0.8333, 0.1568], ["Si", 0.5, 0.3333, 0.1568], ["Si", 0.6667, 0.6667, 0.1568], ["Si", 0.8333, 0.0, 0.1568], ["Si", 0.6667, 0.1667, 0.1568], ["Si", 0.8333, 0.5, 0.1568], ["Si", 0.0, 0.8333, 0.1568], ["Si", 0.0, 0.3333, 0.1568], ["C", 1.0, 0.5, 0.1697], ["C", 0.1667, 0.8333, 0.1697], ["C", 0.0, 0.0, 0.1697], ["C", 0.1667, 0.3333, 0.1697], ["C", 0.3333, 0.6667, 0.1697], ["C", 0.3333, 0.1667, 0.1697], ["C", 0.5, 0.5, 0.1697], ["C", 0.6667, 0.8333, 0.1697], ["C", 0.5, 1.0, 0.1697], ["C", 0.6667, 0.3333, 0.1697], ["C", 0.8333, 0.6667, 0.1697], ["C", 0.8333, 0.1667, 0.1697], ["Si", 1.0, 0.5, 0.209], ["Si", 0.1667, 0.8333, 0.209], ["Si", 0.0, 0.0, 0.209], ["Si", 0.1667, 0.3333, 0.209], ["Si", 0.3333, 0.6667, 0.209], ["Si", 0.3333, 0.1667, 0.209], ["Si", 0.5, 0.5, 0.209], ["Si", 0.6667, 0.8333, 0.209], ["Si", 0.5, 1.0, 0.209], ["Si", 0.6667, 0.3333, 0.209], ["Si", 0.8333, 0.6667, 0.209], ["Si", 0.8333, 0.1667, 0.209], ["C", 0.1667, 0.6667, 0.2221], ["C", 0.3333, 0.0, 0.2221], ["C", 0.1667, 0.1667, 0.2221], ["C", 0.3333, 0.5, 0.2221], ["C", 0.5, 0.8333, 0.2221], ["C", 0.5, 0.3333, 0.2221], ["C", 0.6667, 0.6667, 0.2221], ["C", 0.8333, 0.0, 0.2221], ["C", 0.6667, 0.1667, 0.2221], ["C", 0.8333, 0.5, 0.2221], ["C", 0.0, 0.8333, 0.2221], ["C", 0.0, 0.3333, 0.2221], ["H", 0.1667, 0.6667, 0.2443], ["H", 0.3333, 0.0, 0.2443], ["H", 0.1667, 0.1667, 0.2443], ["H", 0.3333, 0.5, 0.2443], ["H", 0.5, 0.8333, 0.2443], ["H", 0.5, 0.3333, 0.2443], ["H", 0.6667, 0.6667, 0.2443], ["H", 0.8333, 0.0, 0.2443], ["H", 0.6667, 0.1667, 0.2443], ["H", 0.8333, 0.5, 0.2443], ["H", 0.0, 0.8333, 0.2443], ["H", 0.0, 0.3333, 0.2443], ["Tb", 0.8886, 0.6391, 0.762], ["O", 0.3112, 0.6282, 0.9672], ["O", 0.0074, 0.4426, 0.7144], ["Tb", 0.7911, 0.747, 0.7034], ["O", 0.1114, 0.4528, 0.7905], ["O", 0.6699, 0.8408, 0.6047], ["O", 0.7356, 0.4057, 0.7631], ["O", 0.1808, 0.8339, 0.9653], ["O", 0.6629, 0.3225, 0.6034], ["O", 0.4462, 0.2046, 0.8229], ["Tb", 0.7357, 0.1505, 0.873], ["Tb", 0.0038, 0.7, 0.6348], ["O", 0.7421, 0.0178, 0.6629], ["O", 0.4074, 0.5033, 0.7531], ["Tb", 0.2175, 0.059, 0.8094], ["O", 0.103, 0.7263, 0.8904], ["Sr", 0.9464, 0.1951, 0.6974], ["Tb", 0.6685, 0.1392, 0.635], ["O", 0.4963, 0.006, 0.6026], ["O", 0.9394, 0.6625, 0.7182], ["O", 0.1204, 0.6081, 0.6583], ["O", 0.6105, 0.4727, 0.7094], ["Tb", 0.9578, 0.5137, 0.8672], ["O", 0.8442, 0.1573, 0.9671], ["Tb", 0.3229, 0.0098, 0.6325], ["Tb", 0.1651, 0.6621, 0.8106], ["O", 0.5262, 0.0015, 0.8575], ["O", 0.109, 0.7743, 0.7769], ["O", 0.6664, 0.1349, 0.9158], ["Tb", 0.4788, 0.7988, 0.9451], ["O", 0.441, 0.5417, 0.6555], ["O", 0.8651, 0.4975, 0.9124], ["Tb", 0.4313, 0.5073, 0.7013], ["O", 0.3246, 0.0023, 0.8979], ["O", 0.3998, 0.7996, 0.7909], ["Tb", 0.5551, 0.9557, 0.6976], ["O", 0.5785, 0.7487, 0.7076], ["O", 0.0082, 0.2341, 0.9162], ["Tb", 0.7119, 0.1812, 0.7555], ["O", 0.2261, 0.3099, 0.7137], ["Sr", 0.6997, 0.3771, 0.8141], ["O", 0.0883, 0.2399, 0.654], ["Tb", 0.7916, 0.4256, 0.6978], ["O", 0.3141, 0.9223, 0.7083], ["Tb", 0.4442, 0.1941, 0.8689], ["Tb", 0.3301, 0.7998, 0.8754], ["Tb", 0.9634, 0.2393, 0.807], ["O", 0.8082, 0.6308, 0.6639], ["O", 0.9326, 0.5782, 0.8263], ["Tb", 0.8836, 0.008, 0.9362], ["O", 0.9532, 0.8741, 0.9118], ["O", 0.6645, 0.3223, 0.9633], ["Sr", 0.9139, 0.9999, 0.6336], ["O", 0.0, 0.5055, 0.9652], ["O", 0.8374, 0.6691, 0.9646], ["Tb", 0.3036, 0.3269, 0.633], ["O", 0.3026, 0.16, 0.6018], ["O", 0.6855, 0.8442, 0.9644], ["O", 0.9979, 0.5208, 0.6024], ["O", 0.4558, 0.9258, 0.6546], ["Tb", 0.1471, 0.6769, 0.7018], ["Sr", 0.4595, 0.3089, 0.7516], ["Tb", 0.4847, 0.7502, 0.6341], ["O", 0.4438, 0.7368, 0.9037], ["Tb", 0.0159, 0.71, 0.9348], ["O", 0.9367, 0.1921, 0.7569], ["O", 0.482, 0.1086, 0.7727], ["O", 0.2119, 0.1457, 0.8582], ["O", 0.7316, 0.1615, 0.8045], ["O", 0.812, 0.3564, 0.6542], ["Sr", 0.262, 0.3152, 0.9431], ["O", 0.3368, 0.1696, 0.9666], ["Sr", 0.1707, 0.3445, 0.873], ["O", 0.1565, 0.3391, 0.6018], ["Sr", 0.2022, 0.0746, 0.6963], ["O", 0.0187, 0.0689, 0.8039], ["O", 0.8438, 0.1733, 0.6049], ["Tb", 0.8599, 0.3212, 0.9371], ["O", 0.4954, 0.4866, 0.6034], ["Tb", 0.4657, 0.1324, 0.9352], ["O", 0.6963, 0.3231, 0.8639], ["O", 0.1663, 0.8404, 0.6023], ["Sr", 0.6541, 0.5177, 0.93], ["Tb", 0.5249, 0.7369, 0.756], ["O", 0.4933, 0.992, 0.966], ["O", 0.3281, 0.6613, 0.6029], ["Tb", 0.9789, 0.0082, 0.7574], ["Tb", 0.0293, 0.3993, 0.6348], ["O", 0.4858, 0.4955, 0.9655], ["O", 0.9544, 0.9744, 0.7108], ["O", 0.1943, 0.5859, 0.854], ["O", 0.21, 0.0702, 0.7605], ["Tb", 0.6457, 0.4664, 0.6344], ["O", 0.9505, 0.2898, 0.853], ["O", 0.8236, 0.6591, 0.6042], ["O", 0.0299, 0.0332, 0.967], ["O", 0.2389, 0.8931, 0.8352], ["Tb", 0.4981, 0.0107, 0.8126], ["Tb", 0.1096, 0.9279, 0.8779], ["O", 0.4463, 0.2434, 0.6511], ["O", 0.5684, 0.952, 0.7435], ["O", 0.1078, 0.925, 0.6526], ["O", 0.7825, 0.7706, 0.7554], ["Tb", 0.165, 0.4316, 0.7466], ["Tb", 0.3217, 0.9037, 0.7536], ["O", 0.2935, 0.6686, 0.7333], ["O", 0.6954, 0.1929, 0.709], ["O", 0.441, 0.307, 0.9099]]}, "definitions": "The barrier for holes is the channel's valence edge less the insulator's, and that for electrons is the insulator's conduction edge less the channel's. By our own rule, the glass's valence edge passes over one filled level for every 20 anions, which in oxides usually puts it 0.2 to 0.7 eV under the highest, and with nitrogen can put it further. Its conduction edge passes over up to as many empty levels that are spread over fewer than ten atoms.", "run_times": ["r²SCAN and HSE06 on the channel's crystal in our DFT code (8 atoms): 8 s on 16 vCPUs (Intel Xeon).", "melt, quench and vibrations of the glass with PET-MAD, 6 runs (96 atoms): 1,608 to 1,834 s each on 4 vCPUs (AMD EPYC).", "r²SCAN relaxation of the glass in our DFT code, 6 runs (96 atoms): 208 to 1,047 s each on 16 vCPUs (Intel Xeon).", "levels of the glass in our DFT code, once with HSE06 and twice with dielectric-dependent PBE0, 6 runs (96 atoms): 260 to 609 s each on 16 vCPUs (Intel Xeon).", "melt and quench of the insulator on the channel with PET-MAD, 10 runs (276 atoms): 628 to 2,220 s each on 16 vCPUs (AMD EPYC, Intel Xeon).", "r²SCAN relaxation of the stack in our DFT code, 10 runs (372 atoms): 329 to 568 s each on 16 vCPUs (Intel Xeon)."]}